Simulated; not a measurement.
{"formula": "NbRh3", "space_group": "Pm-3m", "property": "the elastic constants, and the bulk, shear and Young's moduli", "method": {"name": "small strains, starting from the crystal as relaxed in PBEsol", "program": "our DFT code", "run_in": "PBEsol", "as_run": ["Our DFT code strained the relaxed crystal, in PBEsol."], "in_general": "The cell is strained slightly along each independent direction, its atoms are relaxed, and the elastic constants are read from the stresses, in the ground state's own method and magnetic order. The moduli are Hill's means for a dense polycrystal at 0 K. They say how a perfect crystal gives at first, and nothing of when it yields or breaks. Our DFT code, VASP or ABINIT gives the forces and stresses, and our own scripts fit the constants to them. Outside our DFT code they also relax the atoms, and they correct VASP's stress for its cutoff."}, "notes": ["Our DFT code strained the relaxed crystal, in PBEsol."], "structure": {"cell": {"a": 3.845}, "sites": [["Nb", "1a", 0, 0, 0], ["Rh", "3c", 0, 0.5, 0.5]], "relaxed_in": "PBEsol", "starting_structure": "a measured one from the Crystallography Open Database"}, "values": {"bulk_modulus_in_GPa": 283, "shear_modulus_in_GPa": 166, "Young's_modulus_in_GPa": 417}, "notes_on_the_results": {"notes": ["Elastic constants in GPa (atoms relaxed under strains of about 2%): C₁₁ = 448, C₁₂ = 201, C₄₄ = 203.", "A polycrystal, by Hill's mean: bulk modulus 283 GPa, shear modulus 166 GPa, Young's modulus 417 GPa, Poisson's ratio 0.25."]}, "run_times": {"this_calculation": ["Our DFT code, PBEsol relaxation in a fixed cell for the elastic constants, 2 runs (4 atoms, 19×19×19 k-mesh, 1 step): 18 s each on 16 vCPUs (Intel Xeon)."]}}